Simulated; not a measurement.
{"material": "amorphous Al₀.₅Y₀.₅O₁.₂₉N₀.₁₄ on Ge", "family": "amorphous insulators on silicon, germanium and other cubic channels", "design": {"channel": "Ge", "host": "Al", "guest": "Y", "share": 0.5, "nitrogen": 0.1}, "what": "one cell of amorphous Al₀.₅Y₀.₅O₁.₂₉N₀.₁₄", "formula": "Al23Y23N6O60", "method": "Quenched from the melt with the learned potential PET-MAD, which also gave the vibrations, and relaxed with its cell in r²SCAN (our DFT code). The gap with vibrations is from one snapshot, so its difference from the gap at rest is noisy. A gap is at Γ. It passes over one filled level for every 20 anions, and up to as many empty ones that are spread over fewer than ten atoms. The optical permittivity is from r²SCAN in VASP.", "check_against_measurements": {"summary": "This method failed its check, against internal photoemission from one group on 12 channels and photoemission from seven groups on silicon. Between channels, a change in the insulator's conduction edge over the channel's valence edge was 0.68 eV off (root mean square), where 0.5 was allowed and predicting no change gives 0.70. A change of insulator was 0.69 eV off for electrons, against 0.64, and 0.87 for holes, against 0.92. Without silica, both were about twice as far off as predicting no change. Against internal photoemission, the conduction edges of insulators other than silica lay 0.5 eV too low on silicon, on average, and 0.5 eV too high on germanium. Barriers for holes were 0.7 eV too high on average, and Al₂O₃'s and HfO₂'s on silicon 0.9 to 2.3 eV too high. Nine of the alloy channels weren't compared, SiGe among them. The channel's gap, which the barrier for electrons subtracts, is unchecked, as are the density, the permittivity and the bonds.", "properties": {}}, "caveats": ["By our own rule, a cell is partly crystallised if its cations' strongest Bragg peak is over half a perfect crystal's. Glassy ones have 0.15 to 0.4 of it, and some lie between.", "The hybrid's gaps of these glasses can miss those of real films by about 2 eV either way. Silica's is 9.9 eV against a measured 8.9 (Afanas'ev and Stesmans, 2000)."], "quench_ps": 13.8, "partly_crystallised": false, "density_g_cm3": 3.889, "optical_permittivity_zz": 3.324, "gap_ev": {"r2scan": 3.302, "hse06": 4.176, "dielectric_dependent_pbe0": 5.323, "dielectric_dependent_pbe0_with_vibrations": 5.135}, "cations": {"Al": {"anions_around": 4.087, "median_bond_angstrom": 1.788}, "Y": {"anions_around": 6.391, "median_bond_angstrom": 2.318}}, "largest_force_left_ev_angstrom": 0.034, "structure_from_learned_potential": {"lattice_angstrom": [[11.67, 0.0, 0.0], [0.0, 11.67, 0.0], [0.0, 0.0, 11.67]], "sites_fractional": [["N", 0.0951, 0.735, 0.0503], ["O", 0.8238, 0.7993, 0.2996], ["Y", 0.1211, 0.5555, 0.4088], ["Y", 0.6412, 0.0234, 0.3533], ["Al", 0.8899, 0.1061, 0.1718], ["O", 0.8968, 0.3845, 0.3637], ["O", 0.8854, 0.8427, 0.9321], ["Al", 0.3171, 0.8925, 0.7816], ["Al", 0.4364, 0.4463, 0.7207], ["O", 0.6852, 0.3904, 0.84], ["Al", 0.5998, 0.4003, 0.1686], ["O", 0.5073, 0.0187, 0.2137], ["Y", 0.6628, 0.1264, 0.0304], ["Al", 0.476, 0.6975, 0.7504], ["Al", 0.7696, 0.389, 0.5743], ["Al", 0.4553, 0.1544, 0.1587], ["Y", 0.1604, 0.1987, 0.186], ["O", 0.1393, 0.6968, 0.5457], ["Al", 0.1548, 0.033, 0.5937], ["O", 0.4462, 0.3439, 0.8396], ["O", 0.5488, 0.7829, 0.8503], ["O", 0.6831, 0.4025, 0.4497], ["Y", 0.1844, 0.6029, 0.6965], ["Y", 0.2186, 0.3857, 0.8991], ["O", 0.3347, 0.174, 0.2418], ["O", 0.9774, 0.5616, 0.6955], ["O", 0.0335, 0.7971, 0.7577], ["Al", 0.9069, 0.667, 0.3236], ["O", 0.5626, 0.4836, 0.0435], ["O", 0.2926, 0.4675, 0.7362], ["O", 0.5944, 0.7444, 0.4004], ["O", 0.3228, 0.7349, 0.7753], ["O", 0.482, 0.4394, 0.5793], ["O", 0.0586, 0.149, 0.572], ["Y", 0.4295, 0.1517, 0.8234], ["Y", 0.5422, 0.2712, 0.5122], ["Y", 0.7996, 0.8758, 0.0988], ["O", 0.2223, 0.6098, 0.2526], ["O", 0.9101, 0.3362, 0.593], ["O", 0.8243, 0.9994, 0.4804], ["O", 0.3024, 0.5043, 0.0227], ["Al", 0.0421, 0.795, 0.6039], ["O", 0.9435, 0.5962, 0.453], ["O", 0.2719, 0.9179, 0.9295], ["N", 0.444, 0.9648, 0.7327], ["Y", 0.5829, 0.566, 0.4858], ["Y", 0.0343, 0.289, 0.4394], ["Y", 0.9679, 0.6691, 0.8964], ["Y", 0.6316, 0.9432, 0.7961], ["O", 0.772, 0.6163, 0.8819], ["Y", 0.8851, 0.1345, 0.6342], ["O", 0.595, 0.1876, 0.3669], ["O", 0.2402, 0.1881, 0.8616], ["O", 0.5566, 0.262, 0.1285], ["O", 0.9556, 0.9676, 0.1651], ["Al", 0.8036, 0.8911, 0.5851], ["Al", 0.096, 0.6691, 0.1888], ["O", 0.1345, 0.0858, 0.0327], ["Al", 0.5461, 0.8262, 0.5245], ["O", 0.061, 0.9258, 0.5385], ["N", 0.4895, 0.9574, 0.4667], ["Y", 0.2573, 0.6819, 0.9639], ["O", 0.0425, 0.7568, 0.3074], ["O", 0.9774, 0.5725, 0.2184], ["O", 0.8425, 0.961, 0.7165], ["O", 0.8534, 0.2122, 0.7953], ["O", 0.4432, 0.1752, 0.6286], ["O", 0.133, 0.5792, 0.8699], ["O", 0.4926, 0.7026, 0.5996], ["O", 0.4468, 0.099, 0.0158], ["Al", 0.1801, 0.0489, 0.8826], ["Al", 0.7085, 0.2484, 0.7855], ["Al", 0.5496, 0.4287, 0.9053], ["Y", 0.9933, 0.2133, 0.9194], ["O", 0.6681, 0.7403, 0.1453], ["O", 0.2802, 0.0402, 0.5159], ["Al", 0.4168, 0.0303, 0.5881], ["Y", 0.3871, 0.5629, 0.1715], ["O", 0.4314, 0.7088, 0.0582], ["Al", 0.8802, 0.6133, 0.5887], ["O", 0.6636, 0.8596, 0.6152], ["Al", 0.6916, 0.7225, 0.2904], ["O", 0.2043, 0.9834, 0.7304], ["O", 0.9753, 0.1892, 0.263], ["O", 0.0569, 0.3523, 0.801], ["Al", 0.0161, 0.4127, 0.673], ["Y", 0.3358, 0.9984, 0.3327], ["O", 0.6505, 0.9384, 0.9966], ["Al", 0.7657, 0.4419, 0.3314], ["O", 0.7535, 0.0424, 0.1944], ["N", 0.7452, 0.5385, 0.6241], ["Y", 0.448, 0.9098, 0.0621], ["O", 0.3106, 0.8888, 0.1815], ["O", 0.7491, 0.4004, 0.1894], ["O", 0.527, 0.482, 0.2768], ["O", 0.6999, 0.2649, 0.6312], ["Y", 0.988, 0.9343, 0.3575], ["O", 0.0272, 0.0396, 0.8445], ["O", 0.0842, 0.3249, 0.0519], ["O", 0.1236, 0.3686, 0.3014], ["Al", 0.9497, 0.9153, 0.8176], ["Y", 0.6088, 0.669, 0.9839], ["Al", 0.7008, 0.5357, 0.7758], ["O", 0.857, 0.1889, 0.0506], ["O", 0.7568, 0.5936, 0.3327], ["O", 0.8904, 0.7672, 0.5796], ["Y", 0.1397, 0.9183, 0.1137], ["O", 0.1146, 0.4349, 0.5561], ["N", 0.6252, 0.1356, 0.8447], ["N", 0.5349, 0.5543, 0.8001], ["O", 0.1449, 0.0182, 0.29], ["Y", 0.957, 0.3823, 0.1826]]}, "structure_after_r2scan": {"lattice_angstrom": [[11.739, -0.006, -0.026], [-0.006, 11.737, -0.086], [-0.026, -0.086, 11.496]], "sites_fractional": [["N", 0.0949, 0.7365, 0.0488], ["O", 0.8238, 0.7992, 0.3009], ["Y", 0.1158, 0.5506, 0.4042], ["Y", 0.6413, 0.0227, 0.3547], ["Al", 0.8918, 0.1068, 0.1737], ["O", 0.9012, 0.3868, 0.3632], ["O", 0.8862, 0.8446, 0.9317], ["Al", 0.3171, 0.8919, 0.7817], ["Al", 0.4363, 0.4475, 0.7204], ["O", 0.6853, 0.3919, 0.8405], ["Al", 0.5985, 0.4016, 0.1717], ["O", 0.5086, 0.0179, 0.2132], ["Y", 0.6641, 0.1289, 0.0329], ["Al", 0.4755, 0.6976, 0.7505], ["Al", 0.7692, 0.3877, 0.5739], ["Al", 0.4574, 0.1537, 0.1615], ["Y", 0.1617, 0.1982, 0.1885], ["O", 0.138, 0.6949, 0.5441], ["Al", 0.1551, 0.0317, 0.5931], ["O", 0.4481, 0.3444, 0.8375], ["O", 0.5481, 0.7839, 0.8524], ["O", 0.6852, 0.4001, 0.4463], ["Y", 0.1837, 0.5992, 0.6934], ["Y", 0.2174, 0.3862, 0.8985], ["O", 0.3353, 0.1717, 0.2426], ["O", 0.9734, 0.5634, 0.6984], ["O", 0.0337, 0.7988, 0.7575], ["Al", 0.9071, 0.668, 0.3225], ["O", 0.5612, 0.4845, 0.0463], ["O", 0.2941, 0.4681, 0.7368], ["O", 0.5934, 0.7404, 0.3982], ["O", 0.3235, 0.7346, 0.7751], ["O", 0.4804, 0.4398, 0.5764], ["O", 0.0593, 0.1469, 0.5718], ["Y", 0.43, 0.1528, 0.8247], ["Y", 0.5411, 0.2708, 0.5133], ["Y", 0.7993, 0.8774, 0.0984], ["O", 0.2205, 0.6109, 0.2523], ["O", 0.9089, 0.3351, 0.5934], ["O", 0.8245, 0.9987, 0.4804], ["O", 0.3021, 0.5053, 0.0228], ["Al", 0.0422, 0.7937, 0.602], ["O", 0.9411, 0.597, 0.4529], ["O", 0.2712, 0.9193, 0.9304], ["N", 0.4439, 0.965, 0.7351], ["Y", 0.5816, 0.5628, 0.4808], ["Y", 0.0354, 0.2877, 0.4413], ["Y", 0.9674, 0.6706, 0.8936], ["Y", 0.6316, 0.9442, 0.7966], ["O", 0.772, 0.6168, 0.8844], ["Y", 0.8864, 0.133, 0.6354], ["O", 0.591, 0.1848, 0.3661], ["O", 0.2403, 0.1885, 0.8623], ["O", 0.5542, 0.2641, 0.1303], ["O", 0.9555, 0.9689, 0.1639], ["Al", 0.8032, 0.8904, 0.5844], ["Al", 0.0949, 0.6701, 0.1876], ["O", 0.1322, 0.0859, 0.0316], ["Al", 0.546, 0.8236, 0.5228], ["O", 0.0608, 0.9244, 0.5388], ["N", 0.4905, 0.9549, 0.4663], ["Y", 0.257, 0.6815, 0.964], ["O", 0.0398, 0.7577, 0.3069], ["O", 0.9795, 0.5709, 0.2176], ["O", 0.8413, 0.9615, 0.7174], ["O", 0.8529, 0.2134, 0.7975], ["O", 0.4436, 0.173, 0.6272], ["O", 0.1321, 0.5788, 0.869], ["O", 0.4927, 0.7013, 0.5982], ["O", 0.4488, 0.0981, 0.0159], ["Al", 0.1802, 0.0496, 0.8811], ["Al", 0.709, 0.2491, 0.7863], ["Al", 0.5506, 0.4286, 0.9057], ["Y", 0.9957, 0.2129, 0.9195], ["O", 0.6668, 0.7454, 0.1444], ["O", 0.2808, 0.0374, 0.5165], ["Al", 0.4174, 0.0282, 0.5885], ["Y", 0.3861, 0.5653, 0.1739], ["O", 0.4305, 0.7076, 0.0586], ["Al", 0.8774, 0.6144, 0.5895], ["O", 0.6642, 0.858, 0.6134], ["Al", 0.6929, 0.722, 0.2897], ["O", 0.2055, 0.9823, 0.7303], ["O", 0.9781, 0.1886, 0.2671], ["O", 0.0553, 0.3532, 0.8019], ["Al", 0.012, 0.4151, 0.675], ["Y", 0.3373, 0.9966, 0.3321], ["O", 0.6528, 0.9429, 0.9966], ["Al", 0.7705, 0.4436, 0.3317], ["O", 0.7559, 0.0455, 0.1964], ["N", 0.7442, 0.5376, 0.6231], ["Y", 0.4487, 0.9099, 0.0589], ["O", 0.3117, 0.8878, 0.1786], ["O", 0.7475, 0.3997, 0.189], ["O", 0.5259, 0.4849, 0.2815], ["O", 0.6998, 0.2647, 0.63], ["Y", 0.9879, 0.9351, 0.3571], ["O", 0.0274, 0.0407, 0.8394], ["O", 0.0872, 0.324, 0.0529], ["O", 0.1255, 0.3668, 0.3032], ["Al", 0.9497, 0.9159, 0.8168], ["Y", 0.6063, 0.6682, 0.9846], ["Al", 0.7003, 0.5359, 0.7763], ["O", 0.8613, 0.1942, 0.0551], ["O", 0.7588, 0.5939, 0.3287], ["O", 0.8898, 0.7675, 0.5798], ["Y", 0.1406, 0.9192, 0.1127], ["O", 0.1119, 0.4374, 0.5592], ["N", 0.6259, 0.1368, 0.8447], ["N", 0.5351, 0.5549, 0.8015], ["O", 0.146, 0.0174, 0.2901], ["Y", 0.956, 0.3779, 0.1803]]}, "run_times": ["r²SCAN and HSE06 on the channel's crystal in our DFT code (8 atoms): 44 s on 16 vCPUs (Intel Xeon).", "melt, quench and vibrations of the glass with PET-MAD, 6 runs (112 atoms): 2,210 to 2,856 s each on 4 vCPUs (AMD EPYC).", "r²SCAN relaxation of the glass in our DFT code, 6 runs (112 atoms): 178 to 834 s each on 16 vCPUs (AMD EPYC, Intel Xeon).", "levels of the glass in our DFT code, once with HSE06 and twice with dielectric-dependent PBE0, 6 runs (112 atoms): 197 to 397 s each on 16 vCPUs (AMD EPYC, Intel Xeon).", "melt and quench of the insulator on the channel with PET-MAD, 10 runs (239 atoms): 533 to 1,146 s each on 16 vCPUs (AMD EPYC, Intel Xeon).", "r²SCAN relaxation of the stack in our DFT code, 10 runs (239 atoms): 267 to 587 s each on 16 vCPUs (AMD EPYC, Intel Xeon)."]}